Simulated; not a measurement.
{"formula": "CoAsP", "space_group": "P2_1/c", "property": "band gap", "method": {"name": "HSE06, without phonons or spin–orbit coupling, but for the values that name the coupling", "program": "dft", "known_error": "In our tests on eight compounds of Cr, Fe, Co or Ni without moments, HSE06's gap was always wider than the measured one, by 0.5 to 2.3 eV, about as much as it lay above plain r²SCAN's."}, "notes": ["If this gap lies between the filled and the empty d levels of Co, HSE06 may overstate it, since in pyrite it sets such levels over 1 eV farther apart than GW does (Zhang and Jiang, 2021, Front. Chem. 9, 747972).", "HSE06's band edges were sought on its k-mesh, at points where the ground state's bands lie at or near their edges, and where its own levels pointed to a narrower gap. So a place that symmetry doesn't fix is usually taken from those bands, and is only rough.", "Coordinates of k are in the reciprocal axes of the conventional cell."], "values": {"band_gap_eV": 0.72, "gap_type": "indirect", "valence_top_at": "near k = (0.2, 0, 0.32)", "conduction_bottom_at": "zone-boundary point k = (0.5, 0, 0)", "least_direct_gap_eV": 0.82, "least_direct_gap_at": "zone-boundary point k = (0.5, 0, 0)", "band_gap_with_spin_orbit_eV": 0.72}, "structure": {"cell": {"a": 5.714, "b": 5.678, "c": 5.745, "beta": 114.64}, "sites": [["Co", "4e", 0.2168, 0.0095, 0.2097], ["As", "4e", 0.3431, 0.6274, 0.1382], ["P", "4e", 0.154, 0.1338, 0.8264]], "relaxed_in": "r²SCAN", "starting_structure": "a calculated one from the Alexandria database"}, "ground_state": {"method": "r²SCAN", "program": "dft", "energy_above_hull_meV_per_atom": 0, "band_gap_eV": 0.56, "magnetic_order": "none"}, "notes_on_the_results": {"notes": ["Spin–orbit coupling doesn't change the gap in r²SCAN on this structure, and so is taken not to change HSE06's."]}, "run_times": {"this_property": ["HSE06 single point with band energies (12 atoms, 96 k-points, bands at 11 k-points): 36 s on 16 vCPUs (AMD EPYC).", "r²SCAN+SOC single point with band energies (12 atoms, 96 k-points, with a search for the band edges over many further k-points): 11 s on 16 vCPUs (AMD EPYC).", "Together these used 13 vCPU-minutes.", "Of these, the runs added for a study of the band edges with spin–orbit coupling (methods run: r²SCAN+SOC) used 2.9 vCPU-minutes.", "A calculation may also rest on runs that weren't added for it."]}}